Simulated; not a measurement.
{"formula": "Ba2Sn", "space_group": "Pnma", "property": "infrared spectrum", "method": {"name": "r²SCAN, from the harmonic vibrations at Γ and the Born charges", "program": "dft", "known_error": "In our tests of r²SCAN on 200 measured infrared and Raman lines of 41 crystals, half of the frequencies were within 1.6% and nine in ten within 7%, soft ones worst, but no intensity was compared with a measurement."}, "notes": ["By symmetry, the optical modes are 6Ag + 3B1g + 6B2g + 3B3g, seen in Raman spectra alone; 5B1u + 2B2u + 5B3u, seen in infrared spectra alone; and 3Au, seen in neither.", "The lines are at their harmonic, transverse frequencies. Stability away from Γ wasn't calculated. Intensities are areas, averaged over directions and for a mole of the formula as it's written. A relative one has the largest as 100, and is null where symmetry forbids the line. Brackets give the direction of the field that is absorbed. Only the main shares of the kinetic energy are given.", "The remaining notes are on the crystal's structure and ground state.", "The ground state's two gaps alone don't show whether spin–orbit coupling has inverted the bands."], "caution": "Some of these results are doubtful; see the notes after them.", "structure": {"cell": {"a": 8.816, "b": 5.672, "c": 10.656}, "sites": [["Ba", "4c", 0.0202, 0.25, 0.178], ["Ba", "4c", 0.1533, 0.25, 0.5795], ["Sn", "4c", 0.2491, 0.25, 0.8975]], "relaxed_in": "r²SCAN", "starting_structure": "a calculated one from the Materials Project"}, "values": {"infrared_active_lines": 12, "strongest_line_cm-1": null}, "ground_state": {"method": "r²SCAN", "program": "dft", "energy_above_hull_meV_per_atom": 0, "magnetic_order": "none"}, "notes_on_the_results": {"notes": ["In r²SCAN the least direct gap is only 0.25 eV, which is too small for us to rely on the response to a field. So the spectrum's numbers are only as calculated, and none but the number of lines counts as a value.", "The second strongest line, at 108 cm⁻¹, is 92% as strong as the strongest, so a small error could make them change places.", "The Born charges, as means over directions and each element's atoms, are 2.10 for Ba and −4.20 for Sn.", "The highest longitudinal wave lies at 123 cm⁻¹.", "Spin–orbit coupling may invert the bands, and these values, which leave it out, could then be far off.", "The remaining notes are on the crystal's structure and ground state.", "In r²SCAN, a gap as narrow as this crystal's is often half the real one, or less."]}, "run_times": {"this_property": ["r²SCAN DFPT Γ-point phonons, permittivity and Born charges with their ground state (12 atoms, 90 k-points, further k-points of its own for the field's response): 3.0 min on 16 vCPUs (AMD EPYC)."]}}